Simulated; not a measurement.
{"series": "the step X–H → H in one of that atom's back bonds, in a cell of charge +1 (X is the site's own atom), at the dangling bonds in a stack of SiO₂ on Si(001) (model 2)", "what_changes": "the site", "about": "These values are gathered from the members' own records, and the series may have further members that aren't given here. A pair of members is compared in the methods that have both. The methods disagree on it if two put it in opposite orders, each by more than any stated margin, and it's otherwise too close to tell if one is within that margin. Signs are counted likewise. A percentage is null where the mean size is within the margin. Agreement between methods doesn't show that they're right.", "quantities": [{"quantity": "the top's height over the separated reactants, with the site neutral, any molecule in the gas and any carrier at the band edge of Si, in eV", "methods_and_checks": ["Plane-wave PAW DFT, with waves that fade out about a cutoff of 510 eV and end at 561, the one k-point (¼, ¼, ¼) and 0.01 eV of Gaussian smearing. A learned potential proposed each route, and r²SCAN and HSE06 each relaxed its ends and its elastic band, unless a member's note says otherwise. The other hybrids are single points on HSE06's path, and the other functionals on r²SCAN's. Each member has its own lowest route, so the partner atoms can differ, as well as what the series changes. A route has a start and an end. Each is this route's own local minimum, with the reactants or the products side by side, and their lowest form can lie well under it. Against 10 measured activation energies of H₂'s reaction with dangling bonds and of the H's loss, with zero-point terms, HSE06 was 0.35 eV off on average (16% of their size). That missed our marks, but beat predicting no change between like cases. The others' mean misses were: HISS 0.36 eV (17%), r²SCAN 0.39 eV (18%). At the Si and Ge of a channel, its barriers counted from H₂ in the gas were on average 0.33 eV too low (21%), and its energies to free an H atom 0.48 eV too high (18%). Some of the measured barriers count from H₂ dissolved in the oxide, which could move that first error by 0.1 eV (6%) either way. Those are all in Si, SiGe, SiC or SiO₂, and no other material's, passivant's or step's energy was checked. For SiO₂ on Si(001) (model 2), the HSE06 barrier for holes from Si into amorphous SiO₂, as a mean over its interfaces, is 0.73 eV (16%) under the median of 4 laboratories' measurements. For SiO₂ on Si(001) (model 2), the HSE06 barrier for electrons from the valence edge of Si into amorphous SiO₂, as a mean over its interfaces, is 0.51 eV (12%) under the median of 2 laboratories' measurements. "], "members": [{"member": "a dangling bond on Si, backed by three Si (a model of the Pb1 centre), at H139, 1.1 Å into the Si from interface 2, Si(001) under SiO₂", "HSE06": 1.89, "HISS": 1.82, "r²SCAN": 2.01}, {"member": "a dangling bond on Si, backed by two O and one Si, at H134, 0.9 Å into the amorphous SiO₂ from interface 1, Si(001) under SiO₂", "note": "In HSE06 and r²SCAN H258 ends on Si126 alone, and not midway in a bond. In HSE06 the path passes a well of at least 0.28 eV, so it is more than one step, and only one of its tops was climbed.", "HSE06": 2.47, "HISS": 2.36, "r²SCAN": 2.63}], "agreement": {"margin": 0.05, "all methods": {"on_each_member's_sign": {"agree": 2, "disagree": 0}, "on_each_pair's_order": {"agree": 1, "disagree": 0}}, "HISS against HSE06": {"on_each_member's_sign": {"agree": 2, "disagree": 0}, "on_each_pair's_order": {"agree": 1, "disagree": 0}, "mean_difference": -0.09, "mean_absolute_difference_as_percent_of_the_mean_size": 4.1, "mean_absolute_difference_in_changes_between_members_as_percent_of_their_mean_size": 6.9}, "r²SCAN against HSE06": {"on_each_member's_sign": {"agree": 2, "disagree": 0}, "on_each_pair's_order": {"agree": 1, "disagree": 0}, "mean_difference": 0.14, "mean_absolute_difference_as_percent_of_the_mean_size": 6.4, "mean_absolute_difference_in_changes_between_members_as_percent_of_their_mean_size": 6.9}}}]}